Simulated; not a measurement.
{"formula": "In2AlAs3", "space_group": "I-4m2", "property": "electronic permittivity and Born charges", "method": {"name": "HSE06 perturbation theory, with the ions held, on the structure from r²SCAN+rVV10", "program": "dft", "known_error": "In our tests of HSE06 on 19 crystals without moments, the electronic permittivity was typically 2% from the measured one, and at worst 35% too low."}, "notes": ["Those differ slightly, which adds to the error of any difference between the runs, and can by itself fail a check.", "The indices and the reflectance, at normal incidence, hold well below the gap and above the vibrations, and the polarisability is by Clausius and Mossotti's relation. A single permittivity is a mean over directions, and the single index and the reflectance follow from the mean electronic permittivity. The principal indices are listed lowest first, and the birefringence is their spread.", "Tensors have x along a and y in the plane of a and b, and a Born tensor is that of the atom at its site's listed position, with a row for each direction of the field. An element's sites are numbered in the structure's order.", "The structure's stability wasn't tested in HSE06."], "caution": "Some of these results are doubtful; see the notes after them.", "values": {"electronic_permittivity": 10.1, "refractive_index": 3.17, "principal_refractive_indices": [3.166, 3.176, 3.176], "birefringence": 0.01, "reflectance_below_the_gap": 0.271, "electronic_polarisability_Å3_per_formula_unit": 28.2, "electronic_permittivity_tensor": [[10.1, 0, 0], [0, 10.1, 0], [0, 0, 10.0]], "born_charges_e": [{"site": "In", "mean": 2.5, "tensor": [[2.39, 0, 0], [0, 2.52, 0], [0, 0, 2.58]]}, {"site": "Al", "mean": 2.2, "tensor": [[2.3, 0, 0], [0, 2.3, 0], [0, 0, 2.0]]}, {"site": "As1", "mean": -2.39, "tensor": [[-2.36, 0, 0], [0, -2.36, 0], [0, 0, -2.45]]}, {"site": "As2", "mean": -2.4, "tensor": [[-2.57, 0, 0], [0, -2.28, 0], [0, 0, -2.36]]}]}, "structure": {"cell": {"a": 4.196, "c": 17.837}, "sites": [["In", "4e", 0, 0, 0.3374], ["Al", "2a", 0, 0, 0], ["As", "2c", 0, 0.5, 0.25], ["As", "4f", 0, 0.5, 0.5742]], "relaxed_in": "r²SCAN+rVV10", "starting_structure": "a calculated one, made by putting other elements into a structure from the Materials Project or the Crystallography Open Database and relaxing it with the learned potential PET-OMat"}, "ground_state": {"method": "r²SCAN+rVV10", "program": "dft", "energy_above_hull_meV_per_atom": 13, "magnetic_order": "none"}, "notes_on_the_results": {"notes": ["Where the gap without exact exchange is narrow or closed, as it is here, HSE06's electronic permittivity can be far off.", "The remaining notes are on the crystal's structure and ground state.", "At its size, the gap in r²SCAN+rVV10 is typically 20 to 40% too narrow, by our tests, and can be under half the real one."]}, "run_times": {"this_property": ["HSE06 single point (6 atoms, 64 k-points): 19 s on 16 vCPUs (AMD EPYC).", "HSE06 DFPT permittivity and Born charges with their ground state (6 atoms, 64 k-points): 19 min on 16 vCPUs (AMD EPYC).", "HSE06 DFPT permittivity and Born charges with their ground state (6 atoms, 243 k-points, 1,176-point non-uniform k-mesh for the field's response in a reduced basis, 18-point k-mesh for the exact exchange in that response): 8.5 min on 32 vCPUs (AMD EPYC).", "r²SCAN DFPT permittivity and Born charges with their ground state (6 atoms, 64 k-points): 66 s on 4 vCPUs (AMD EPYC).", "r²SCAN DFPT permittivity and Born charges with their ground state (6 atoms, 144 k-points, 576-point k-mesh for the density and further k-points of its own for the field's response): 2.1 min on 4 vCPUs (AMD EPYC).", "Together these used 9.8 vCPU-hours."]}}